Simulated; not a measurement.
{"formula": "Tl8SnO6", "space_group": "R-3", "property": "orbital make-up of the electronic states", "method": {"name": "r²SCAN+rVV10, with Löwdin's projections of the states", "program": "our DFT code", "known_error": "In our tests on 61 crystals, our DFT code and VASP agreed within 0.05 eV on a centre and 1 point on a share nine times in ten, but another choice of orbitals often changes a share by 10 to 60% of itself, and typically moves a centre by 0.1 eV, or by 0.3 for an early metal's d and 0.7 for a metal's p."}, "notes": ["Our DFT code projects the states on free atoms' orbitals, made orthogonal by Löwdin's method, and our own script averages over energy, so counts and shares are approximate.", "A shell's centre is the mean energy of the middle 80% of its filled states, over all its element's atoms, and its marks are the means around their 10% and 90% points. Its count includes its share of the bonds, so a formally empty shell has one too.", "What a shell has below the lowest energy that is counted, as in the 2s bands of N, O and F, is left out, so its count can be short.", "Energies are from the valence-band top, and states are counted down to −12 eV, or −17 for Tl 6s and Sn 5s. A shell may have gaps between its marks, so its centre is a mean and needn't be a level. Weight in a distant band can pull a mark far out, and the centre too.", "The shares of the highest filled and the lowest empty state are means over any states that are degenerate with them. Those within 0.3 eV can differ, since a flatter band nearby can outweigh that state.", "The rest of the states lies in shells that aren't named, such as most elements' outer s, or in no orbital, as between the atoms.", "These states are calculated without spin–orbit coupling, which would split Sn 5p and Tl 6p."], "caution": "The crystal's structure or ground state is in some doubt; see the notes after the results.", "structure": {"cell": {"a": 6.536, "c": 24.895}, "sites": [["Tl", "6c", 0, 0, 0.3322], ["Tl", "18f", 0.0078, 0.3582, 0.4419], ["Sn", "3a", 0, 0, 0], ["O", "18f", 0.0395, 0.7673, 0.0516]], "relaxed_in": "r²SCAN+rVV10", "starting_structure": "a calculated one from the Open Quantum Materials Database"}, "values": {"filled_shells": {"Tl 6s": {"electrons_per_atom": 1.6, "centre_eV": -4.06, "lower_mark_eV": -6.5, "upper_mark_eV": -0.5}, "Tl 6p": {"electrons_per_atom": 0.9, "centre_eV": -3.19, "lower_mark_eV": -6.8, "upper_mark_eV": -0.8}, "Sn 5s": {"electrons_per_atom": 0.7, "centre_eV": -6.25, "lower_mark_eV": -7.0, "upper_mark_eV": -5.2}, "Sn 5p": {"electrons_per_atom": 0.9, "centre_eV": -3.84, "lower_mark_eV": -5.7, "upper_mark_eV": -2.8}, "O 2p": {"electrons_per_atom": 4.9, "centre_eV": -2.4, "lower_mark_eV": -5.5, "upper_mark_eV": -0.6}}, "shares_within_0.3_eV_of_the_valence_band_top_percent": {"O 2p": 57, "Tl 6s": 32, "Tl 6p": 8, "the rest": 2}, "shares_within_0.3_eV_of_the_conduction_band_bottom_percent": {"Tl 6p": 66, "Tl 6s": 13, "O 2p": 12, "Sn 5p": 2, "the rest": 7}, "shares_of_the_highest_filled_state_percent": {"O 2p": 53, "Tl 6s": 37, "Tl 6p": 7, "the rest": 2}, "shares_of_the_lowest_empty_state_percent": {"Tl 6p": 67, "Tl 6s": 14, "O 2p": 9, "Sn 5p": 2, "the rest": 8}}, "ground_state": {"method": "r²SCAN+rVV10", "program": "our DFT code", "energy_above_hull_meV_per_atom": 56, "magnetic_order": "none"}, "notes_on_the_results": {"notes": ["The remaining notes are on the crystal's structure and ground state.", "At its size, the gap in r²SCAN+rVV10 is typically 20 to 40% too narrow, by our tests, and can be under half the real one."]}, "run_times": {"this_property": ["Our DFT code, r²SCAN+rVV10 single point with density of states (15 atoms, 5×5×5 k-mesh, 10×10×10 k-mesh for the density of states): 58 s on 16 vCPUs (Intel Xeon)."]}}